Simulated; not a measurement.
{"formula": "RbRuF6", "space_group": "R-3m", "property": "magnetic ordering temperature, exchange couplings and magnons", "method": {"name": "r²SCAN fit to collinear orders' energies, with a classical Monte Carlo", "program": "The DFT code and UppASD 6.0.2", "known_error": "On insulators in our tests, it came within a quarter of the measured ordering temperature for 8 of 17, and was mostly too high."}, "notes": ["The couplings are from the energies of collinear orders, with the relaxed crystal held. 16 runs were made, in cells of up to 32 atoms. The k-meshes have 20 to 50 points.", "The magnons are from linear spin-wave theory without anisotropy.", "The Curie–Weiss temperature is much rougher than an ordering temperature, and can have the wrong sign where couplings compete.", "A coupling's neighbours are the number of such pairs that an atom of its first site has, on average.", "With the same couplings, quantum spins S would have mean-field and Curie–Weiss temperatures (S + 1)/S times as large as these classical ones.", "The remaining notes are on the crystal's structure and ground state.", "r²SCAN can choose the wrong magnetic order, or give one to a crystal that really has none."], "caution": "The crystal's structure or ground state is in some doubt; see the notes after the results.", "values": {"neel_temperature_K": 5.7, "mean_field_temperature_K": 7.8, "curie_weiss_temperature_K": -7.8, "model_keeps_the_order": true, "magnon_bandwidth_meV": 1.4, "fastest_magnon_speed_km_per_s": 0.64, "mean_spins_with_what_they_induce_μB": {"Ru": 3.0}, "chief_couplings": [{"pair": "Ru–Ru", "distance_Å": 5.12, "neighbours": 6, "spins": "opposed", "J_meV": -0.33}, {"pair": "Ru–Ru", "distance_Å": 6.73, "neighbours": 6, "spins": "parallel", "J_meV": 0.0}, {"pair": "Ru–Ru", "distance_Å": 7.57, "neighbours": 2, "spins": "opposed", "J_meV": -0.01}, {"pair": "Ru–Ru", "distance_Å": 7.71, "neighbours": 6, "spins": "parallel", "J_meV": 0.0}, {"pair": "Ru–Ru", "distance_Å": 9.25, "neighbours": 6, "spins": "opposed", "J_meV": 0.0}]}, "structure": {"cell": {"a": 7.708, "c": 7.566}, "sites": [["Rb", "3a", 0, 0, 0], ["Ru", "3b", 0, 0, 0.5], ["F", "18h", 0.113, 0.887, 0.6456]], "relaxed_in": "r²SCAN", "starting_structure": "a calculated one from the Materials Project"}, "ground_state": {"method": "r²SCAN", "program": "dft", "energy_above_hull_meV_per_atom": 0, "magnetic_order": "antiferromagnetic"}, "notes_on_the_results": {"notes": ["They are fitted to E = −Σ J e·e over pairs of unit vectors, so a positive J favours parallel spins. There are 5 couplings, out to 9.3 Å, which take in those of longer bonds. The fit misses the energies by 0.00 meV per spin, where those energies span 2.0 meV per spin.", "All of one atom's couplings add up to: Ru +2.02 meV. In such a sum each counts as positive where it favours this order. In the model, parallel spins lie 2.0 meV per spin above this order, with the structure held.", "In the model this order is stable against every small turn, so no spiral, canting or other order lies lower.", "The remaining notes are on the crystal's structure and ground state.", "Without a U, the gap in r²SCAN of a compound with moments on an open d shell can be several times too narrow.", "The ground state leaves out spin–orbit coupling, which is strong on Ru, and can change or remove the moments, and with them the order and any gap."]}, "run_times": {"this_property": ["r²SCAN single point, 8 runs (spin-polarised): from 11 s (16 atoms, 50 k-points) to 18 s (32 atoms, 25 k-points) on 4 vCPUs (AMD EPYC), summing to 1.9 min.", "r²SCAN single point, 8 runs (32 atoms, spin-polarised): from 7 s (3×3×3 k-mesh) to 12 s (24 k-points) on 16 vCPUs (AMD EPYC), summing to 81 s.", "UppASD, classical Heisenberg Monte Carlo temperature scan with the model's ground state and spin waves (2 spins and 26 couplings per cell, supercells of some thousands of spins): 20 s on 16 vCPUs (AMD EPYC).", "Together these used 35 vCPU-minutes."]}}